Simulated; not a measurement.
{"material": "amorphous Ga₀.₇Tb₀.₃O₁.₅ on 4H-SiC", "family": "amorphous insulators on GaN and silicon carbide", "design": {"channel": "4H-SiC", "host": "Ga", "guest": "Tb", "share": 0.3, "nitrogen": 0}, "what": "one cell of amorphous Ga₀.₇Tb₀.₃O₁.₅", "formula": "Ga32Tb14O69", "method": "Quenched from the melt with the learned potential PET-MAD, which also gave the vibrations, and relaxed with its cell in r²SCAN (our DFT code). The gap with vibrations is from one snapshot, so its difference from the gap at rest is noisy. A gap is at Γ. It passes over one filled level for every 20 anions, and up to as many empty ones that are spread over fewer than ten atoms. The optical permittivity is from r²SCAN in VASP.", "check_against_measurements": {"summary": "Barriers for holes were compared with 18 photoemission values from three groups, mostly of simple oxides on GaN. A change of insulator within one group's values was 0.63 eV off, against 1.03 eV for predicting no change, but among the metal oxides alone it was hardly better than predicting no change. Barriers for electrons failed the same check (1.6 eV off, no better than no change), and oxynitrides, the interface's own dipole and the other properties are unchecked.", "properties": {"barrier for holes": {"bar": "missed, with an error in a change of 0.63 eV, where 0.5 was allowed and predicting no change gives 1.03", "least_change_taken_as_resolved": "0.65 eV"}}, "failed": {"barrier for electrons": "an error in a change of 1.63 eV, against a bar of 0.50 and 1.60 for predicting no change"}}, "known_limit": "Against 12 measured cases on GaN and SiC, ten of this method's conduction edges were within about 0.8 eV, as often high as low. MgO's was about 3 eV too low, and that of an oxide of Al and Ti 1.5 eV too high. So a change in the barrier for electrons between insulators was no better than predicting none. Where our DFT code holds a lanthanide's 4f shell in the core, it uses pslibrary's PAW files with an added f projector. That projector was set by agreement with VASP, so a repeat in VASP isn't wholly independent.", "caveats": ["The learned potential treated Tb as Y. DFT has Tb with its 4f shell in the core, so the edges leave out any 4f levels.", "By our own rule, a cell is partly crystallised if its cations' strongest Bragg peak is over half a perfect crystal's. Glassy ones have 0.15 to 0.4 of it, and some lie between.", "The hybrid's gaps of these glasses can miss those of real films by about 2 eV either way. Silica's is 9.9 eV against a measured 8.9 (Afanas'ev and Stesmans, 2000), and MgO's barriers on GaN are 2.3 eV for holes and 0.1 for electrons, against a measured 1.2 and 2.8 (Supardan and colleagues, 2019)."], "quench_ps": 14.7, "partly_crystallised": false, "density_g_cm3": 5.927, "optical_permittivity_zz": 3.43, "gap_ev": {"r2scan": 3.23, "hse06": 4.326, "dielectric_dependent_pbe0": 5.466, "dielectric_dependent_pbe0_with_vibrations": 5.188}, "cations": {"Ga": {"anions_around": 4.406, "median_bond_angstrom": 1.879}, "Tb": {"anions_around": 7.0, "median_bond_angstrom": 2.332}}, "largest_force_left_ev_angstrom": 0.03, "structure_from_learned_potential": {"lattice_angstrom": [[11.581, 0.0, 0.0], [0.0, 11.581, 0.0], [0.0, 0.0, 11.581]], "sites_fractional": [["O", 0.4151, 0.3139, 0.1467], ["Tb", 0.9681, 0.2809, 0.4147], ["Tb", 0.059, 0.1208, 0.9874], ["O", 0.2036, 0.8203, 0.2015], ["O", 0.7476, 0.6242, 0.8886], ["O", 0.3642, 0.3053, 0.7158], ["O", 0.4132, 0.5184, 0.2734], ["Ga", 0.8685, 0.3056, 0.1701], ["O", 0.7886, 0.3501, 0.4337], ["O", 0.1775, 0.8642, 0.4747], ["O", 0.946, 0.9179, 0.6071], ["O", 0.4024, 0.0759, 0.6357], ["O", 0.951, 0.0679, 0.822], ["O", 0.1721, 0.2093, 0.1243], ["O", 0.3858, 0.8387, 0.649], ["Ga", 0.3346, 0.836, 0.4975], ["Tb", 0.5547, 0.9538, 0.6795], ["O", 0.8692, 0.7278, 0.1208], ["O", 0.4516, 0.8077, 0.1398], ["Tb", 0.9963, 0.2552, 0.7311], ["Ga", 0.4877, 0.2103, 0.6576], ["Ga", 0.928, 0.0331, 0.5024], ["Ga", 0.0343, 0.9693, 0.7301], ["Tb", 0.5297, 0.8099, 0.9627], ["Ga", 0.3257, 0.1844, 0.1097], ["O", 0.7342, 0.9948, 0.7775], ["Ga", 0.5095, 0.1167, 0.9362], ["Ga", 0.7637, 0.1303, 0.7022], ["Ga", 0.8263, 0.9677, 0.9054], ["O", 0.879, 0.1657, 0.588], ["O", 0.1553, 0.606, 0.5883], ["O", 0.8445, 0.1834, 0.2716], ["O", 0.3882, 0.6863, 0.4653], ["O", 0.7957, 0.0092, 0.4197], ["O", 0.6165, 0.3909, 0.9783], ["Ga", 0.0278, 0.7243, 0.8328], ["O", 0.5984, 0.1584, 0.0583], ["O", 0.3955, 0.5928, 0.0707], ["O", 0.3291, 0.4222, 0.9025], ["Tb", 0.4332, 0.3689, 0.3915], ["O", 0.2832, 0.4378, 0.5], ["Ga", 0.5929, 0.2991, 0.1311], ["O", 0.8642, 0.6593, 0.5284], ["O", 0.1091, 0.2802, 0.5616], ["Ga", 0.342, 0.8914, 0.2091], ["O", 0.7659, 0.4927, 0.6596], ["O", 0.5015, 0.5926, 0.8684], ["O", 0.7981, 0.5725, 0.2989], ["Ga", 0.6278, 0.4517, 0.5898], ["Ga", 0.7057, 0.4356, 0.3275], ["Ga", 0.735, 0.6995, 0.218], ["Ga", 0.4332, 0.0704, 0.3368], ["O", 0.473, 0.974, 0.8773], ["O", 0.1069, 0.684, 0.9592], ["O", 0.613, 0.8263, 0.5183], ["Ga", 0.6236, 0.5499, 0.9621], ["O", 0.1934, 0.4662, 0.0964], ["Ga", 0.6614, 0.3183, 0.8426], ["Ga", 0.6657, 0.9085, 0.3958], ["O", 0.7331, 0.3882, 0.1693], ["O", 0.9631, 0.2887, 0.0436], ["Tb", 0.2813, 0.9368, 0.8142], ["Tb", 0.0475, 0.8374, 0.0709], ["O", 0.3729, 0.0514, 0.185], ["O", 0.5911, 0.789, 0.7721], ["Ga", 0.432, 0.4519, 0.7823], ["Ga", 0.9229, 0.5971, 0.3903], ["O", 0.5879, 0.2964, 0.2989], ["O", 0.5855, 0.0431, 0.3514], ["O", 0.1155, 0.8292, 0.7463], ["O", 0.569, 0.6167, 0.6172], ["O", 0.5469, 0.31, 0.5418], ["Tb", 0.0376, 0.7508, 0.5679], ["O", 0.3527, 0.166, 0.9505], ["Ga", 0.1082, 0.8404, 0.3286], ["O", 0.3576, 0.7681, 0.8674], ["Tb", 0.6889, 0.1875, 0.4304], ["O", 0.1328, 0.2431, 0.8587], ["O", 0.5793, 0.4126, 0.7423], ["Tb", 0.7372, 0.6833, 0.6973], ["O", 0.5652, 0.1923, 0.807], ["O", 0.9088, 0.0082, 0.0407], ["O", 0.005, 0.9235, 0.2443], ["Tb", 0.221, 0.1281, 0.5346], ["O", 0.0539, 0.0979, 0.435], ["Ga", 0.2837, 0.2777, 0.8523], ["O", 0.6384, 0.113, 0.6027], ["O", 0.6265, 0.6492, 0.0928], ["Ga", 0.5558, 0.6696, 0.463], ["O", 0.9389, 0.6602, 0.7231], ["Ga", 0.3075, 0.584, 0.5551], ["O", 0.0266, 0.4368, 0.7008], ["O", 0.3549, 0.5769, 0.7088], ["O", 0.5857, 0.6943, 0.3094], ["O", 0.7983, 0.261, 0.7907], ["O", 0.9897, 0.4729, 0.4766], ["Ga", 0.4814, 0.6527, 0.1952], ["Ga", 0.9152, 0.5226, 0.626], ["Ga", 0.0934, 0.3511, 0.1242], ["Ga", 0.4576, 0.7026, 0.7377], ["O", 0.1628, 0.0542, 0.6969], ["Ga", 0.3434, 0.4595, 0.1413], ["O", 0.9164, 0.8234, 0.8982], ["O", 0.0341, 0.7069, 0.3742], ["Tb", 0.2772, 0.6053, 0.9313], ["O", 0.1561, 0.9587, 0.9643], ["O", 0.9979, 0.3713, 0.2516], ["O", 0.3547, 0.1882, 0.4018], ["Tb", 0.8406, 0.9996, 0.2173], ["Ga", 0.7992, 0.7408, 0.9827], ["O", 0.5959, 0.5007, 0.4343], ["O", 0.7093, 0.875, 0.9841], ["Ga", 0.1303, 0.4415, 0.5674], ["O", 0.3784, 0.9206, 0.3689], ["O", 0.7331, 0.8525, 0.2653]]}, "structure_after_r2scan": {"lattice_angstrom": [[11.459, 0.005, -0.025], [0.005, 11.658, 0.002], [-0.025, 0.002, 11.66]], "sites_fractional": [["O", 0.4163, 0.3148, 0.1416], ["Tb", 0.9701, 0.2797, 0.4135], ["Tb", 0.0593, 0.1212, 0.9868], ["O", 0.2032, 0.8245, 0.203], ["O", 0.7473, 0.6254, 0.8901], ["O", 0.3651, 0.3069, 0.7178], ["O", 0.4173, 0.5158, 0.2682], ["Ga", 0.8669, 0.3042, 0.1718], ["O", 0.7902, 0.35, 0.4331], ["O", 0.177, 0.8673, 0.4745], ["O", 0.9418, 0.9184, 0.6083], ["O", 0.4, 0.0765, 0.6399], ["O", 0.9485, 0.0675, 0.8231], ["O", 0.1731, 0.2098, 0.1247], ["O", 0.384, 0.8381, 0.648], ["Ga", 0.3355, 0.8366, 0.4964], ["Tb", 0.5542, 0.953, 0.6806], ["O", 0.8694, 0.7286, 0.1208], ["O", 0.4525, 0.8089, 0.1421], ["Tb", 0.9994, 0.2537, 0.7278], ["Ga", 0.4874, 0.2106, 0.6587], ["Ga", 0.9272, 0.0321, 0.5027], ["Ga", 0.0308, 0.9697, 0.7306], ["Tb", 0.5276, 0.8055, 0.9635], ["Ga", 0.3276, 0.1843, 0.1078], ["O", 0.731, 0.9966, 0.7797], ["Ga", 0.5119, 0.115, 0.9352], ["Ga", 0.7634, 0.1299, 0.7026], ["Ga", 0.825, 0.9673, 0.9058], ["O", 0.8778, 0.1641, 0.5869], ["O", 0.1553, 0.6057, 0.5874], ["O", 0.8429, 0.1826, 0.2723], ["O", 0.3871, 0.6871, 0.4641], ["O", 0.7951, 0.0088, 0.4194], ["O", 0.6199, 0.3908, 0.9782], ["Ga", 0.0272, 0.727, 0.8329], ["O", 0.6008, 0.1587, 0.0572], ["O", 0.3899, 0.5984, 0.0712], ["O", 0.3313, 0.4215, 0.9041], ["Tb", 0.4339, 0.3691, 0.3909], ["O", 0.2858, 0.4398, 0.5005], ["Ga", 0.5922, 0.2972, 0.1327], ["O", 0.8665, 0.6568, 0.5272], ["O", 0.1122, 0.2792, 0.5598], ["Ga", 0.3437, 0.8939, 0.2109], ["O", 0.7673, 0.4927, 0.6579], ["O", 0.5008, 0.5929, 0.8711], ["O", 0.8004, 0.572, 0.2987], ["Ga", 0.6274, 0.4513, 0.5901], ["Ga", 0.7074, 0.4368, 0.3288], ["Ga", 0.7363, 0.6987, 0.2191], ["Ga", 0.4343, 0.0729, 0.3359], ["O", 0.4747, 0.9725, 0.8783], ["O", 0.1048, 0.6861, 0.9598], ["O", 0.6113, 0.8257, 0.518], ["Ga", 0.625, 0.5487, 0.9636], ["O", 0.1917, 0.4649, 0.0938], ["Ga", 0.663, 0.3189, 0.8428], ["Ga", 0.6659, 0.9075, 0.3971], ["O", 0.7309, 0.3883, 0.1723], ["O", 0.9597, 0.2863, 0.0448], ["Tb", 0.2814, 0.9404, 0.8145], ["Tb", 0.0472, 0.8396, 0.072], ["O", 0.3736, 0.0528, 0.1852], ["O", 0.5902, 0.7871, 0.7714], ["Ga", 0.4335, 0.4534, 0.7844], ["Ga", 0.927, 0.5961, 0.3899], ["O", 0.5862, 0.2902, 0.2986], ["O", 0.5875, 0.0414, 0.3482], ["O", 0.1145, 0.8317, 0.747], ["O", 0.5677, 0.6153, 0.6156], ["O", 0.5473, 0.3103, 0.5438], ["Tb", 0.038, 0.7528, 0.568], ["O", 0.3529, 0.1637, 0.9497], ["Ga", 0.1067, 0.8429, 0.3291], ["O", 0.3551, 0.7681, 0.8645], ["Tb", 0.6896, 0.1864, 0.4312], ["O", 0.1328, 0.246, 0.8607], ["O", 0.5815, 0.4142, 0.7435], ["Tb", 0.7372, 0.6813, 0.6994], ["O", 0.5652, 0.1938, 0.8084], ["O", 0.91, 0.0058, 0.0403], ["O", 0.0011, 0.9243, 0.2453], ["Tb", 0.2209, 0.1244, 0.5334], ["O", 0.0535, 0.0957, 0.4352], ["Ga", 0.2858, 0.2781, 0.8536], ["O", 0.6364, 0.1131, 0.6036], ["O", 0.6261, 0.6474, 0.094], ["Ga", 0.5563, 0.6693, 0.4629], ["O", 0.9411, 0.6594, 0.7231], ["Ga", 0.309, 0.5852, 0.5558], ["O", 0.0286, 0.4355, 0.697], ["O", 0.3542, 0.5762, 0.7098], ["O", 0.5858, 0.6918, 0.31], ["O", 0.7997, 0.261, 0.7878], ["O", 0.993, 0.4714, 0.4738], ["Ga", 0.4808, 0.6533, 0.1947], ["Ga", 0.9176, 0.5235, 0.6238], ["Ga", 0.0921, 0.3502, 0.1224], ["Ga", 0.4546, 0.7035, 0.7381], ["O", 0.1572, 0.0587, 0.6981], ["Ga", 0.3438, 0.4606, 0.1371], ["O", 0.9136, 0.8236, 0.8964], ["O", 0.035, 0.7092, 0.3745], ["Tb", 0.2745, 0.6047, 0.9285], ["O", 0.158, 0.9593, 0.9644], ["O", 0.9986, 0.3695, 0.2506], ["O", 0.3554, 0.1889, 0.4021], ["Tb", 0.8343, 0.9998, 0.2147], ["Ga", 0.7988, 0.7416, 0.9835], ["O", 0.5965, 0.4991, 0.4342], ["O", 0.7081, 0.875, 0.985], ["Ga", 0.1328, 0.4407, 0.5661], ["O", 0.3785, 0.9236, 0.37], ["O", 0.735, 0.8491, 0.2698]]}, "run_times": ["r²SCAN and HSE06 on the channel's crystal in our DFT code (8 atoms): 8 s on 16 vCPUs (Intel Xeon).", "melt, quench and vibrations of the glass with PET-MAD, 6 runs (115 atoms): 1,170 to 2,497 s each on 4 vCPUs (AMD EPYC, Intel Xeon).", "r²SCAN relaxation of the glass in our DFT code, 6 runs (115 atoms): 179 to 767 s each on 16 vCPUs (Intel Xeon).", "levels of the glass in our DFT code, once with HSE06 and twice with dielectric-dependent PBE0, 6 runs (115 atoms): 615 to 2,242 s each on 16 vCPUs (Intel Xeon).", "melt and quench of the insulator on the channel with PET-MAD, 10 runs (280 atoms): 1,416 to 3,960 s each on 16 vCPUs (AMD EPYC).", "r²SCAN relaxation of the stack in our DFT code, 10 runs (376 atoms): 241 to 422 s each on 16 vCPUs (Intel Xeon)."]}